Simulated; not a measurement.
{"formula": "Ni2CoBr6", "space_group": "C2/m", "property": "band gap", "method": {"name": "HSE06, without phonons or spin–orbit coupling", "program": "dft", "known_error": "In our tests on 44 magnetic insulators of 3d metals, HSE06 missed the measured gap, mostly an edge of absorption, by 0.7 eV on average, and was usually too wide."}, "notes": ["Whether the gap is direct is judged in the zone of the magnetic cell, which is twice as large as the crystal's primitive cell and folds its bands.", "Excitations within a partly filled d shell can absorb light far below this gap.", "The remaining notes are on the crystal's structure and ground state.", "r²SCAN+U+rVV10 can choose the wrong magnetic order, or give one to a crystal that really has none."], "values": {"band_gap_eV": 3.42, "gap_type": "indirect", "least_direct_gap_eV": 3.48, "sizes_of_the_largest_moments_within_atomic_spheres_μB": {"Co": 2.67, "Ni": 1.64, "Br": 0.14}}, "structure": {"cell": {"a": 13.801, "b": 3.684, "c": 8.846, "beta": 106.12}, "sites": [["Ni", "4i", 0.3326, 0, 0.665], ["Co", "2a", 0, 0, 0], ["Br", "4i", 0.0347, 0, 0.3039], ["Br", "4i", 0.3001, 0, 0.3668], ["Br", "4i", 0.3641, 0, 0.9638]], "relaxed_in": "r²SCAN+U+rVV10 (U = 2.4 eV on Ni and 2.3 eV on Co)", "starting_structure": "a calculated one from the Alexandria database"}, "ground_state": {"method": "r²SCAN+U+rVV10", "program": "dft", "energy_above_hull_meV_per_atom": 1, "band_gap_eV": 2.51, "magnetic_order": "antiferromagnetic"}, "run_times": {"this_property": ["HSE06 single point with band energies (18 atoms, 24 k-points, bands at 6 k-points, spin-polarised): 1.7 min on 16 vCPUs (Intel Xeon)."]}}